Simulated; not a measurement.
{"formula": "K2Cr2GeSe6", "space_group": "C2/m", "property": "electric field gradients and quadrupole couplings", "method": {"name": "r²SCAN+rVV10", "program": "dft", "known_error": "In our tests on 74 crystals, none a known magnet or with a U, 83 quadrupole couplings lay typically 10% from the measured ones, but small ones can be far off, and in four salts with nearly degenerate d orbitals Fe's Mössbauer splittings were mostly 1.6 to 3 times too large."}, "notes": ["The gradients are for atoms at rest. Vzz is the tensor's principal value of largest size. A coupling is the size of eQVzz/h, for the isotope's tabulated quadrupole moment Q (Stone, IAEA, INDC(NDS)-0833, 2021). A site's number counts its element's sites in the structure's order.", "The gradients are those of the magnetic state, whose order, uneven filling of the orbitals or slight distortion can give a site a gradient or an asymmetry that the structure's symmetry forbids. Where it makes a site's atoms differ, the largest is given. An NQR line leaves out the hyperfine field of that order, which would split it.", "The remaining notes are on the crystal's structure and ground state.", "Without a U, the gap in r²SCAN+rVV10 of a compound with moments on an open d shell can be several times too narrow.", "r²SCAN+rVV10 can choose the wrong magnetic order, or give one to a crystal that really has none."], "caution": "Some of these results are doubtful; see the notes after them.", "values": {"sites": {"K": {"Vzz_1e21_V_per_m2": -2.39, "asymmetry": 0.02, "Vzz_axis": "at 41° to its shortest bond (to Se)", "isotope": "39K", "quadrupole_coupling_size_MHz": 3.48, "highest_NQR_line_MHz": 1.74}, "Cr": {"Vzz_1e21_V_per_m2": 0.38, "asymmetry": 0.97, "isotope": "53Cr", "quadrupole_coupling_size_MHz": 1.39, "highest_NQR_line_MHz": 0.796}, "Ge": {"Vzz_1e21_V_per_m2": -1.58, "asymmetry": 0.12, "isotope": "73Ge", "quadrupole_coupling_size_MHz": 7.49, "highest_NQR_line_MHz": 1.25}, "Se1": {"Vzz_1e21_V_per_m2": 15.4, "asymmetry": 0.38}, "Se2": {"Vzz_1e21_V_per_m2": 12.6, "asymmetry": 0.49}}}, "structure": {"cell": {"a": 6.422, "b": 11.116, "c": 7.963, "beta": 105.42}, "sites": [["K", "4g", 0, 0.1674, 0], ["Cr", "4h", 0, 0.3326, 0.5], ["Ge", "2c", 0, 0, 0.5], ["Se", "4i", 0.2744, 0, 0.3182], ["Se", "8j", 0.2291, 0.1671, 0.6806]], "relaxed_in": "r²SCAN+rVV10", "starting_structure": "a calculated one from the Alexandria database"}, "ground_state": {"method": "r²SCAN+rVV10", "program": "dft", "energy_above_hull_meV_per_atom": 39, "magnetic_order": "antiferromagnetic"}, "notes_on_the_results": {"notes": ["Where the asymmetry is near 1, Vzz's sign and axis say little."]}, "run_times": {"this_property": ["r²SCAN+rVV10 single point with electric field gradients (22 atoms, 80 k-points, spin-polarised): 84 s on 16 vCPUs (Intel Xeon)."]}}